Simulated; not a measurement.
{"formula": "Sr4Mn3O10", "space_group": "I4/mmm", "property": "electric field gradients and quadrupole couplings", "method": {"name": "r²SCAN+U (U = 1.7 eV on Mn)", "program": "dft", "known_error": "In our tests on 74 crystals, none a known magnet or with a U, 83 quadrupole couplings lay typically 10% from the measured ones, but small ones can be far off, and in four salts with nearly degenerate d orbitals Fe's Mössbauer splittings were mostly 1.6 to 3 times too large."}, "notes": ["The gradients are for atoms at rest. Vzz is the tensor's principal value of largest size. A coupling is the size of eQVzz/h, for the isotope's tabulated quadrupole moment Q (Stone, IAEA, INDC(NDS)-0833, 2021). A site's number counts its element's sites in the structure's order.", "The gradients are those of the magnetic state, whose order, uneven filling of the orbitals or slight distortion can give a site a gradient or an asymmetry that the structure's symmetry forbids. Where it makes a site's atoms differ, the largest is given. An NQR line leaves out the hyperfine field of that order, which would split it.", "The remaining notes are on the crystal's structure and ground state.", "In our tests on oxides, the gap in r²SCAN with a U missed measured ones by 0.5 eV on average, and was about as often too wide as too narrow.", "r²SCAN+U can choose the wrong magnetic order, or give one to a crystal that really has none."], "caution": "The crystal's structure or ground state is in some doubt; see the notes after the results.", "values": {"sites": {"Sr1": {"Vzz_1e21_V_per_m2": -1.7, "asymmetry": 0.01, "isotope": "87Sr", "quadrupole_coupling_size_MHz": 12.5, "highest_NQR_line_MHz": 2.09}, "Sr2": {"Vzz_1e21_V_per_m2": 0.89, "asymmetry": 0.01, "isotope": "87Sr", "quadrupole_coupling_size_MHz": 6.53, "highest_NQR_line_MHz": 1.09}, "Mn1": {"Vzz_1e21_V_per_m2": -0.86, "asymmetry": 0.0, "Vzz_axis": "along c (towards a neighbouring O)", "isotope": "55Mn", "quadrupole_coupling_size_MHz": 6.9, "highest_NQR_line_MHz": 2.07}, "Mn2": {"Vzz_1e21_V_per_m2": -1.92, "asymmetry": 0.01, "Vzz_axis": "along c (towards a neighbouring O)", "isotope": "55Mn", "quadrupole_coupling_size_MHz": 15.3, "highest_NQR_line_MHz": 4.6}, "O1": {"Vzz_1e21_V_per_m2": 12.5, "asymmetry": 0.02, "isotope": "17O", "quadrupole_coupling_size_MHz": 7.75, "highest_NQR_line_MHz": 2.33}, "O2": {"Vzz_1e21_V_per_m2": 11.9, "asymmetry": 0.0, "isotope": "17O", "quadrupole_coupling_size_MHz": 7.39, "highest_NQR_line_MHz": 2.22}, "O3": {"Vzz_1e21_V_per_m2": 8.52, "asymmetry": 0.0, "isotope": "17O", "quadrupole_coupling_size_MHz": 5.27, "highest_NQR_line_MHz": 1.58}, "O4": {"Vzz_1e21_V_per_m2": 12.2, "asymmetry": 0.03, "isotope": "17O", "quadrupole_coupling_size_MHz": 7.53, "highest_NQR_line_MHz": 2.26}}}, "structure": {"cell": {"a": 3.797, "c": 27.673}, "sites": [["Sr", "4e", 0, 0, 0.2984], ["Sr", "4e", 0, 0, 0.4321], ["Mn", "2a", 0, 0, 0], ["Mn", "4e", 0, 0, 0.1389], ["O", "4c", 0, 0.5, 0], ["O", "4e", 0, 0, 0.0688], ["O", "4e", 0, 0, 0.2076], ["O", "8g", 0, 0.5, 0.1383]], "relaxed_in": "r²SCAN+U (U = 1.7 eV on Mn)", "starting_structure": "a calculated one from the Alexandria database"}, "ground_state": {"method": "r²SCAN+U", "program": "dft", "energy_above_hull_meV_per_atom": 20, "magnetic_order": "antiferromagnetic"}, "notes_on_the_results": {"notes": ["By Löwdin's projections, Mn1's d orbitals hold 4.98 electrons, and dxy + dx²−y² − (dxz + dyz)/2 − dz² is −0.03, with z along the axis of Vzz; Mn2's d orbitals hold 4.99 electrons, and dxy + dx²−y² − (dxz + dyz)/2 − dz² is −0.07, with z along the axis of Vzz. These counts move charge from anions to cations, so they compare only between sites with like neighbours, and to about 0.03 electron. A positive imbalance makes Vzz more positive, but uneven p orbitals, which aren't counted, often outweigh it.", "The remaining notes are on the crystal's structure and ground state.", "Another structure of this formula, a measured one (COD 1519040) in space group Cmce, lies 15 meV per atom below the crystal."]}, "run_times": {"this_property": ["r²SCAN+U single point with electric field gradients (34 atoms, 100 k-points, spin-polarised): 31 s on 16 vCPUs (AMD EPYC).", "r²SCAN+U single point (34 atoms, 100 k-points, spin-polarised): 32 s on 16 vCPUs (AMD EPYC).", "Together these used 17 vCPU-minutes."]}}